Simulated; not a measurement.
{"formula": "Au(O2)F", "space_group": "C222_1", "property": "one free layer's structure and bands, and the energy to peel it off the crystal", "method": {"name": "r²SCAN+rVV10, with HSE06 for the gap that is marked so", "program": "dft", "known_error": "In our tests its exfoliation energies lay within the wide scatter of measurements for three crystals and 35% under the one measurement for a fourth, the gaps of 11 monolayers were on average a fifth narrower than tunnelling spectra give on a substrate (which itself narrows them), and the ionisation energies of three dichalcogenides were within 0.15 eV of the usual values on a substrate, so that with the narrow gaps their affinities came out 0.4 to 0.6 eV too large, while wide-gap BN's ionisation energy was 1.5 eV too small. Those tests were all without HSE06."}, "notes": ["Energies are for each Å² that the layer has in the crystal.", "X lies along the layer's a, and Y along its b.", "The layer's other figures leave out spin–orbit coupling.", "The shortest contact between the crystal's layers is O–F.", "The layer was relaxed with about 14 Å of vacuum between its images, keeping its symmetry, and wasn't tested for distortions or unstable vibrations. Its cell is converged to about 0.3% by its stress, with any steps made between relaxations in fixed cells.", "The space group and the ground state are the bulk crystal's, as are the sizes of the errors in the later notes, though their warnings about the method hold for the layer too."], "caution": "Some of these results are doubtful; see the notes after them.", "structure": {"free_layer": {"layer_group_in_its_standard_setting": "p2_122", "cell": {"a": 3.674, "b": 6.812, "gamma": 90.0}, "columns": ["element", "x", "y", "height_Å"], "atoms": [["Au", 0.25, 0.2248, 0.0], ["Au", 0.75, 0.7752, 0.0], ["O", 0.043, 0.5937, -1.141], ["O", 0.957, 0.4063, -1.141], ["O", 0.457, 0.5937, 1.141], ["O", 0.543, 0.4063, 1.141], ["F", 0.0, 0.0, -1.086], ["F", 0.5, 0.0, 1.086]], "relaxed_in": "r²SCAN+rVV10"}, "bulk_crystal": {"cell": {"a": 6.755, "b": 7.639, "c": 4.172}, "sites": [["Au", "4a", 0.2246, 0, 0], ["O", "8c", 0.0952, 0.3643, 0.7847], ["F", "4b", 0, 0.1277, 0.25]], "relaxed_in": "r²SCAN+rVV10", "starting_structure": "a calculated one from the Open Quantum Materials Database"}}, "values": {"exfoliation_energy_meV_per_Å2": 20.7, "exfoliation_energy_meV_per_atom": 73, "layer_band_gap_eV": 1.52, "layer_gap_is_direct": null, "layer_least_direct_gap_eV": 1.58, "layer_least_direct_gap_at": "Γ", "layer_band_gap_hse06_eV": 2.34, "layer_band_gap_with_spin_orbit_eV": 1.51, "layer_ionisation_energy_eV": 7.13, "layer_electron_affinity_eV": 5.61, "layer_magnetic_order": "none", "layer_thickness_between_outermost_nuclei_Å": 2.28, "layer_strain_when_freed_percent": {"least": -11.9, "greatest": 0.9}, "layer_spacing_in_the_crystal_Å": 3.82, "shortest_contact_between_layers_Å": 2.73}, "ground_state": {"method": "r²SCAN+rVV10", "program": "dft", "energy_above_hull_meV_per_atom": 145, "magnetic_order": "none"}, "notes_on_the_results": {"notes": ["The layer's gap comes out indirect, with its valence top at Y and its conduction bottom at Γ, but by under 0.1 eV, too little for the method to settle.", "In HSE06, by the DFT code, at the same positions and without spin–orbit coupling, the layer's gap is 2.34 eV, direct or nearly so. The crystal's gap in HSE06 is 1.87 eV.", "In the DFT code's r²SCAN+rVV10, the layer's gap is 1.51 eV with spin–orbit coupling and 1.52 eV without.", "The remaining notes are on the crystal's structure and ground state.", "The crystal's relaxation began in space group P2_1 with 8 atoms in the primitive cell, and ended within 0.03 Å of the higher symmetry of space group C222_1.", "In our tests on compounds of Rh, Ir, Pd, Pt or Au with oxygen or a halogen, so narrow a gap in r²SCAN+rVV10 was typically 45 to 65% narrower than HSE06's, which may itself be too wide."]}, "run_times": {"this_property": ["r²SCAN+rVV10 single point, 11 runs (8 atoms): from 11 s to 16 s (both of those: 168 k-points) on 4 vCPUs (AMD EPYC), summing to 2.3 min.", "r²SCAN+rVV10 relaxation in a fixed cell, 10 runs (8 atoms, 24 k-points, cell with vacuum): from 16 s (5 steps) to 28 s (6 steps) on 4 vCPUs (AMD EPYC), summing to 3.8 min.", "r²SCAN+rVV10 single point with band energies, 2 runs (8 atoms, 24 k-points, bands at 57 k-points): 9 s and 10 s (cell with vacuum) on 16 vCPUs (AMD EPYC).", "r²SCAN+rVV10 single point with band energies, 2 runs (8 atoms, 24 k-points, bands at 15 k-points): 17 s and 19 s (cell with vacuum) on 4 vCPUs (AMD EPYC).", "HSE06 single point with band energies, 2 runs (8 atoms): 15 s (24 k-points, bands at 1 k-point) and 18 s (128 k-points, bands at 2 k-points) on 16 vCPUs (AMD EPYC).", "r²SCAN+rVV10+SOC single point with band energies (8 atoms, 16 k-points, bands at 13 k-points, cell with vacuum): 11 s on 16 vCPUs (AMD EPYC).", "Together these used 44 vCPU-minutes."]}}